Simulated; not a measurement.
{"formula": "HfTi2As", "space_group": "Cmcm", "property": "electric field gradients and quadrupole couplings", "method": {"name": "r²SCAN", "program": "dft", "known_error": "In our tests on 74 crystals, none a known magnet or with a U, 83 quadrupole couplings lay typically 10% from the measured ones, but small ones can be far off, and in four salts with nearly degenerate d orbitals Fe's Mössbauer splittings were mostly 1.6 to 3 times too large."}, "notes": ["The gradients are for atoms at rest. Vzz is the tensor's principal value of largest size. A coupling is the size of eQVzz/h, for the isotope's tabulated quadrupole moment Q (Stone, IAEA, INDC(NDS)-0833, 2021).", "Spin–orbit coupling is left out, which can move the gradients at and beside Hf. In our tests it moved some heavy elements' by next to nothing, and Bi's in Bi₂Se₃ by over half.", "The gradients are those of the magnetic state, whose order, uneven filling of the orbitals or slight distortion can give a site a gradient or an asymmetry that the structure's symmetry forbids. Where it makes a site's atoms differ, the largest is given. An NQR line leaves out the hyperfine field of that order, which would split it."], "caution": "Some of these results are doubtful; see the notes after them.", "values": {"sites": {"Hf": {"Vzz_1e21_V_per_m2": -13.4, "asymmetry": 0.92, "isotope": "177Hf", "quadrupole_coupling_size_MHz": 1090, "highest_NQR_line_MHz": 212}, "Ti": {"Vzz_1e21_V_per_m2": -1.85, "asymmetry": 0.59, "isotope": "49Ti", "quadrupole_coupling_size_MHz": 11.0, "highest_NQR_line_MHz": 2.28}, "As": {"Vzz_1e21_V_per_m2": 2.4, "asymmetry": 0.9, "Vzz_axis": "along b (towards a neighbouring Hf)", "isotope": "75As", "quadrupole_coupling_size_MHz": 18.1, "highest_NQR_line_MHz": 10.2}}}, "structure": {"cell": {"a": 3.514, "b": 9.989, "c": 7.982}, "sites": [["Hf", "4c", 0, 0.0552, 0.25], ["Ti", "8f", 0, 0.3621, 0.0401], ["As", "4c", 0, 0.7705, 0.25]], "relaxed_in": "r²SCAN", "starting_structure": "a calculated one from the Alexandria database"}, "ground_state": {"method": "r²SCAN", "program": "dft", "energy_above_hull_meV_per_atom": 0, "magnetic_order": "antiferromagnetic", "kind_of_order_is_decided_in_this_method": false}, "notes_on_the_results": {"notes": ["By Löwdin's projections, As's p orbital along the axis of Vzz holds 1.31 electrons, and the two across it 1.32 each on average. These counts move charge from anions to cations, so they compare only between sites with like neighbours, and to about 0.03 electron. In our tests an imbalance of under 0.2 electron followed the gradient poorly.", "At Hf and Ti, a coarser mesh of k-points may change the gradient by up to a quarter, or by 0.04 × 10²¹ V/m² where it is small.", "Where the asymmetry is near 1, Vzz's sign and axis say little.", "The remaining notes are on the crystal's structure and ground state.", "The magnetic order is undecided, since the lowest states are too close to rank with confidence. Only some starts reach its moments, and DFT often gives such a metal moments that the real one lacks, so this one's may not be real."]}, "run_times": {"this_property": ["r²SCAN single point with electric field gradients, 2 runs (16 atoms, spin-polarised): 95 s (320 k-points) and 2.7 min (700 k-points) on 16 vCPUs (AMD EPYC).", "r²SCAN single point (16 atoms, 400 k-points, spin-polarised): 2.4 min on 16 vCPUs (AMD EPYC).", "Together these used 1.8 vCPU-hours."]}}